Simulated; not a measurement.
{"formula": "PdBr3", "space_group": "C2/c", "property": "relaxed structure and formation energy", "method": {"name": "r²SCAN+rVV10", "program": "dft"}, "notes": ["A learned potential took the relaxation's first steps, and DFT finished it. No distortion of lower symmetry was looked for, except any that an order of spins or orbitals brings, so the crystal may be unstable against one.", "The hull is built from a list of measured and predicted phases of these elements, in the same method. Most of those were relaxed by a learned potential and then loosely by DFT, which in a few left the potential's cell as it was.", "In our tests the cohesive energies of 22 transition metals missed by 0.4 eV per atom on average, and a compound carries its elements' errors in proportion.", "A label such as Pd1 counts that element's sites, in the structure's order."], "caution": "Some of these results are doubtful; see the notes after them.", "values": {"formation_energy_eV_per_atom": -0.351, "energy_above_hull_meV_per_atom": 0, "cohesive_energy_eV_per_atom": 2.57, "band_gap_eV": 0.49, "gap_is_direct": true, "least_direct_gap_eV": 0.49, "density_g_per_cm3": 5.52, "volume_Å3_per_atom": 26.03, "magnetic_order": "none", "dimensions_of_bonding": 3, "is_polar": false, "nearest_neighbours_Å": {"Pd–Br": 2.46}, "neighbours": {"Pd1": "6 Br (2 at 2.46, 2 at 2.47 and 2 at 2.78 Å)", "Pd2": "6 Br (2 at 2.48, 2 at 2.49 and 2 at 2.58 Å) [PdBr₆ octahedron, angles 85 to 93°]", "Br1": "2 Pd at 2.46 and 2.58 Å (92° apart)", "Br2": "2 Pd at 2.48 and 2.78 Å (176° apart)", "Br3": "2 Pd at 2.47 and 2.49 Å (94° apart)"}, "shortest_distances_of_other_pairs_Å": {"Pd–Pd": 3.63}, "lowest_mixture_of_other_formulas": [{"formula": "Pd3Br8", "space_group": "P4_32_12", "share_of_atoms": 0.917, "formation_energy_eV_per_atom": -0.371, "structure_is_by_analogy": true}, {"formula": "Br2", "share_of_atoms": 0.083}], "energy_above_that_mixture_meV_per_atom": -11}, "structure": {"cell": {"a": 6.276, "b": 11.047, "c": 12.227, "beta": 100.75}, "sites": [["Pd", "4c", 0.25, 0.25, 0], ["Pd", "4e", 0, 0.5885, 0.25], ["Br", "8f", 0.1111, 0.2484, 0.6203], ["Br", "8f", 0.1312, 0.4287, 0.1367], ["Br", "8f", 0.1417, 0.0929, 0.1227]], "relaxed_in": "r²SCAN+rVV10", "before_relaxation": {"source": "a guess, made by putting other elements into another crystal's structure, and relaxing or resizing it with learned potentials", "space_group": "C2/c", "cell": {"a": 6.485, "b": 11.223, "c": 12.289, "beta": 101.29}, "sites": [["Pd", "4c", 0.25, 0.25, 0], ["Pd", "4e", 0, 0.5893, 0.25], ["Br", "8f", 0.101, 0.2496, 0.6206], ["Br", "8f", 0.1311, 0.4321, 0.1383], ["Br", "8f", 0.1503, 0.096, 0.1229]]}}, "notes_on_the_results": {"notes": ["With a gap as narrow as this crystal's, r²SCAN+rVV10 can put the wrong valley lowest, as it does in Ge.", "Through its 6 Br, each Pd shares edges with 2 Pd, and corners with 2 Pd (Pd–Br–Pd 176°).", "The formation energy is relative to fcc Pd (ferromagnetic in r²SCAN+rVV10, unlike the real metal; the moments lower that metal by about 10 meV per Pd atom) and solid Br₂.", "Another structure of this formula, one from OQMD in space group Pnna, lies 34 meV per atom above the crystal.", "The relaxed crystal is itself among the listed phases, one built by analogy with a form of PtI₃.", "No moments survive from a start with parallel spins.", "The band gap is direct, at the zone-boundary point k = (0, 1, 0). Here k is in the reciprocal axes of the conventional cell.", "In r²SCAN+rVV10, a gap as narrow as this crystal's is often half the real one, or less."], "on_the_method": {"known_error": "On compounds with a large volume per atom in our tests, it missed measured formation enthalpies by 0.06 eV per atom and volumes by 1.7% on average. Its competing phases and elements may have used any of our builds. Put on one zero, their energies agreed within 0.13 meV per atom in nine of ten, but about one magnetic run in fifty ended in another state."}}, "run_times": {"relaxation_and_ground_state": ["The learned potential PET-MAD, first guess at the structure, which DFT may not use (16 atoms): 11 s on 4 vCPUs (AMD EPYC).", "r²SCAN+rVV10 single point, 3 runs (16 atoms): from 8 s (24 k-points, spin-polarised) to 11 s (96 k-points) on 16 vCPUs (Intel Xeon), summing to 28 s.", "r²SCAN+rVV10 relaxation (16 atoms, 42 k-points, 6 steps): 16 s on 16 vCPUs (Intel Xeon).", "r²SCAN+rVV10 single point with band energies, 2 runs (16 atoms, 60 k-points): 13 s (bands at 39 k-points) and 20 s (bands at 119 k-points) on 16 vCPUs (Intel Xeon).", "Together these used 21 vCPU-minutes."]}}